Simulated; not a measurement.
{"formula": "Ba2CdBiAs", "space_group": "Cmc2_1", "property": "relaxed structure and formation energy", "method": {"name": "r²SCAN+rVV10", "program": "dft"}, "notes": ["A learned potential took the relaxation's first steps, and DFT finished it. No distortion of lower symmetry was looked for, except any that an order of spins or orbitals brings, so the crystal may be unstable against one.", "The values with spin–orbit coupling rest on a further run, with no atom moved. All the others leave it out.", "The hull is built from a list of measured and predicted phases of these elements, in the same method. Most of those were relaxed by a learned potential and then loosely by DFT, which in a few left the potential's cell as it was.", "Without spin–orbit coupling, which lowers free atoms of Tl, Pb, Bi and Po, the cohesive energy is too high.", "A label such as Ba1 counts that element's sites, in the structure's order.", "The formation energy is relative to bcc Ba, hcp Cd, rhombohedral Bi and grey As.", "Our list of phases has no other structure of this formula, so none was compared.", "Its two gaps alone don't show whether spin–orbit coupling has inverted the bands.", "Without spin–orbit coupling, the gap in r²SCAN+rVV10 of a compound of Pb, Bi or Po can be far wider than the real one, as it is in PbTe and Bi₂Te₃.", "With spin–orbit coupling a gap in r²SCAN+rVV10 is usually too narrow, unless the bands are inverted, so it needn't be nearer the real one than the gap without."], "caution": "Some of these results are doubtful; see the notes after them.", "structure": {"cell": {"a": 4.777, "b": 17.613, "c": 8.475}, "sites": [["Ba", "4a", 0, 0.0364, 0], ["Ba", "4a", 0, 0.2206, 0.3726], ["Cd", "4a", 0, 0.4061, 0.1589], ["Bi", "4a", 0, 0.4272, 0.7957], ["As", "4a", 0, 0.1665, 0.7383]], "relaxed_in": "r²SCAN+rVV10", "before_relaxation": {"source": "a calculated one, made by putting other elements into a structure from the Materials Project or the Crystallography Open Database and relaxing it with the learned potential PET-OMat", "space_group": "Cmc2_1", "cell": {"a": 4.82, "b": 17.916, "c": 8.615}, "sites": [["Ba", "4a", 0, 0.038, 0], ["Ba", "4a", 0, 0.2192, 0.3743], ["Cd", "4a", 0, 0.4058, 0.1612], ["Bi", "4a", 0, 0.4281, 0.7995], ["As", "4a", 0, 0.1685, 0.7401]]}}, "values": {"formation_energy_eV_per_atom": -1.056, "energy_above_hull_meV_per_atom": 3, "cohesive_energy_eV_per_atom": 3.33, "band_gap_eV": 0.21, "gap_is_direct": true, "least_direct_gap_eV": 0.21, "density_g_per_cm3": 6.25, "volume_Å3_per_atom": 35.65, "magnetic_order": "none", "formation_energy_with_spin_orbit_eV_per_atom": -1.053, "band_gap_with_spin_orbit_eV": 0.08, "least_direct_gap_with_spin_orbit_eV": 0.12, "dimensions_of_bonding": 3, "is_polar": true, "nearest_neighbours_Å": {"Cd–As": 2.79, "Cd–Bi": 3.1, "Ba–As": 3.19}, "neighbours": {"Ba1": "1 As at 3.19 Å, 4 Bi at 3.52 Å and 2 Cd at 3.58 Å [1 more As at 4.11 Å]", "Ba2": "3 As (1 at 3.24 and 2 at 3.31 Å) and 2 Bi at 3.59 Å [BaAs₃, with angles of 92 and 120°]", "Cd": "2 As at 2.79 Å (118° apart), 2 Bi at 3.10 and 3.16 Å and 2 Ba at 3.58 Å", "Bi": "2 Cd at 3.10 and 3.16 Å (118° apart) and 6 Ba (4 at 3.52 and 2 at 3.59 Å)", "As": "2 Cd at 2.79 Å (118° apart) and 4 Ba (1 at 3.19, 1 at 3.24 and 2 at 3.31 Å)"}, "lowest_mixture_of_other_formulas": [{"formula": "Ba2CdAs2", "space_group": "Cmc2_1", "share_of_atoms": 0.5, "formation_energy_eV_per_atom": -1.164, "structure_is_from": "the Materials Project"}, {"formula": "Ba2CdBi2", "space_group": "Cmc2_1", "share_of_atoms": 0.5, "formation_energy_eV_per_atom": -0.953, "structure_is_by_analogy": true}], "energy_above_that_mixture_meV_per_atom": 3}, "notes_on_the_results": {"notes": ["With a gap as narrow as this crystal's, r²SCAN+rVV10 can put the wrong valley lowest, as it does in Ge.", "Through its 1 As, Ba1 shares corners with 3 Ba (Ba–As–Ba 101 to 151°). Through its 3 As, Ba2 shares corners with 9 Ba (Ba–As–Ba 92 to 151°). That count leaves out Cd and Bi.", "No moments survive from a start with parallel spins.", "The band gap is direct, at Γ."], "on_the_method": {"known_error": "On compounds with a large volume per atom in our tests, it missed measured formation enthalpies by 0.06 eV per atom and volumes by 1.7% on average. Its competing phases and elements may have used any of our builds. Put on one zero, their energies agreed within 0.13 meV per atom in nine of ten, but about one magnetic run in fifty ended in another state."}}, "run_times": {"relaxation_and_ground_state": ["The learned potential PET-MAD, first guess at the structure, which DFT may not use (10 atoms): 9 s on 4 vCPUs (AMD EPYC).", "r²SCAN+rVV10 single point, 4 runs (10 atoms): from 16 s (40 k-points, light settings) to 28 s (24 k-points, spin-polarised) on 4 vCPUs (Intel Xeon), summing to 90 s.", "r²SCAN+rVV10 single point (10 atoms, 192 k-points): 20 s on 16 vCPUs (Intel Xeon).", "r²SCAN+rVV10 relaxation, 2 runs (10 atoms): 15 s (48 k-points, 6 steps) and 27 s (144 k-points, 2 steps) on 16 vCPUs (Intel Xeon).", "r²SCAN+rVV10 single point with band energies (10 atoms, 80 k-points, bands at 102 k-points): 37 s on 16 vCPUs (Intel Xeon).", "r²SCAN+rVV10 single point with band energies (10 atoms, 80 k-points, bands at 4 k-points): 24 s on 4 vCPUs (Intel Xeon).", "r²SCAN+rVV10+SOC single point with band energies, 2 runs (10 atoms, 40 k-points): 17 s (bands at 10 k-points) and 34 s (with a search for the band edges over many further k-points) on 16 vCPUs.", "Together these used 48 vCPU-minutes."]}}